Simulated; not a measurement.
{"formula": "Ce6NiBr10", "space_group": "P-1", "property": "magnetic ordering temperature, exchange couplings and magnons", "method": {"name": "r²SCAN+rVV10 fit to collinear orders' energies, with a classical Monte Carlo", "program": "The DFT code and UppASD 6.0.2", "known_error": "Our tests had too few crystals with such spins to give its error."}, "notes": ["These values belong to the calculated collinear order, which may well not be the real one, and another order would have others.", "The couplings are from the energies of collinear orders, with the relaxed crystal held. 24 runs were made, in cells of up to 34 atoms. The k-meshes have 18 to 36 points.", "The Curie–Weiss temperature is much rougher than an ordering temperature, and can have the wrong sign where couplings compete.", "With the same couplings, quantum spins S would have mean-field and Curie–Weiss temperatures (S + 1)/S times as large as these classical ones.", "An element's sites are numbered as they come in the structure.", "The remaining notes are on the crystal's structure and ground state.", "r²SCAN leaves the 4f electron of trivalent Ce at the Fermi level, which can make an insulator a metal. A partly filled 4f shell has several states in r²SCAN, and a calculation can end in one that is up to 0.1 eV per atom above the lowest.", "Beside the open 4f shell of trivalent Ce, Eu or Yb, the gap in r²SCAN+rVV10 usually opens at the 4f levels, and was 4 to 8 times too narrow in our tests on five oxides.", "r²SCAN+rVV10 can choose the wrong magnetic order, or give one to a crystal that really has none."], "caution": "The crystal's structure or ground state is in some doubt; see the notes after the results.", "structure": {"cell": {"a": 7.573, "b": 9.379, "c": 9.461, "alpha": 110.98, "beta": 107.63, "gamma": 97.38}, "sites": [["Ce", "2i", 0.0154, 0.8904, 0.6878], ["Ce", "2i", 0.1294, 0.752, 0.0448], ["Ce", "2i", 0.3763, 0.1952, 0.1498], ["Ni", "1a", 0, 0, 0], ["Br", "2i", 0.0936, 0.8301, 0.3698], ["Br", "2i", 0.1882, 0.6276, 0.725], ["Br", "2i", 0.2657, 0.4613, 0.0746], ["Br", "2i", 0.3909, 0.2833, 0.4833], ["Br", "2i", 0.4429, 0.0787, 0.8217]], "relaxed_in": "r²SCAN+rVV10", "starting_structure": "a guess, made by putting other elements into another crystal's structure, and relaxing or resizing it with learned potentials"}, "values": {"neel_temperature_K": null}, "ground_state": {"method": "r²SCAN+rVV10", "program": "dft", "energy_above_hull_meV_per_atom": 40, "magnetic_order": "antiferromagnetic", "kind_of_order_is_decided_in_this_method": false}, "notes_on_the_results": {"notes": ["Because of the f moments of Ce, none of the figures below is given as a value.", "They are fitted to E = −Σ J e·e over pairs of unit vectors, so a positive J favours parallel spins. There are 16 couplings, out to 6.2 Å, which take in those of longer bonds. Of the couplings, 8 are too small to tell from none, and taken as none. The fit has no separate term for one bond within that reach, at 5.61 Å, so its coupling is either missing or taken in by others. The fit misses the energies by 0.79 meV per spin, where those energies span 17 meV per spin. So large a misfit could hide weak couplings that matter, so the results are rough. The spins are Ce1 1.0, Ce2 1.0 and Ce3 1.0 μB, by the orders' net moments. Spin–orbit coupling is left out, and the functional describes the f moments of Ce badly, so what follows may be far from the truth.", "The chief couplings in meV, each with the first atom's number of such neighbours and how their spins lie: Ce1–Ce3 −3.2 (1 at 3.85 Å, parallel), −3.7 (1 at 4.07 Å, opposed); Ce2–Ce3 −3.5 (1 at 3.89 Å, opposed), −3.0 (1 at 3.96 Å, parallel); Ce1–Ce2 −3.3 (1 at 3.93 Å, parallel), −2.9 (1 at 3.93 Å, opposed); Ce2–Ce2 −15.9 (1 at 5.51 Å, opposed); Ce3–Ce3 −9.2 (1 at 5.60 Å, opposed).", "All of one atom's couplings add up to: Ce1 +0.14, Ce2 +16.1, Ce3 +10.2 meV. In such a sum each counts as positive where it favours this order. In the model, parallel spins lie 15 meV per spin above this order, with the structure held.", "Cooled in UppASD, the model ends in a spiral or canted state, 0.45 meV per spin below this order. That gain is 9.2% of the cooled state's energy. In that state the Ce1–Ce3 pairs at 3.85 Å that are parallel in this order have a mean cosine of −0.28, and the Ce1–Ce2 pairs at 3.93 Å that are parallel in this order have a mean cosine of −0.09. The gain is under twice what the fit misses its own energies by, so it doesn't show which state is really lower.", "In a classical Monte Carlo (UppASD) it is disordered even at a twenty-fifth of the 62 K of mean field, so no ordering temperature or magnons are given. Its couplings of over a twentieth of the strongest join the spins only into small groups. The Curie–Weiss temperature is −83 K for these classical spins.", "The remaining notes are on the crystal's structure and ground state.", "The magnetic order is undecided, since the states that were compared may fill their orbitals differently."]}, "run_times": {"this_property": ["r²SCAN+rVV10 single point, 24 runs (spin-polarised): from 28 s (17 atoms, 36 k-points) to 3.1 min (34 atoms, 18 k-points) on 16 vCPUs (Intel Xeon), summing to 27 min.", "UppASD, classical Heisenberg Monte Carlo temperature scan with the model's ground state (12 spins and 28 couplings per cell, supercells of some thousands of spins): 12 s on 16 vCPUs (Intel Xeon).", "Together these used 7.2 vCPU-hours."]}}